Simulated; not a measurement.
{"formula": "GaSb", "space_group": "F-43m", "property": "point defect", "of": {"defect": "Mg on Ga's site"}, "method": {"name": "DD-RSH-CAM supercell at one k-point, with the atoms relaxed from where r²SCAN+rVV10 left them after a search in PBEsol, and corrected for its size, with r²SCAN+rVV10's changes of energy in a larger supercell of 128 atoms", "program": "VASP 6.6.1, with our DFT code for the band gap and the permittivities, and pydefect 0.10.1 for the correction", "known_error": "Four deep acceptors' levels were 0.4 to 1.2 eV deeper than measured; those tests had no larger supercell and no relaxation in the hybrid."}, "notes": ["Only the nearest neighbours are listed, so longer bonds may be left out.", "A shallow level's depth isn't the hybrid's own, since the model takes its mass and permittivity from the study in r²SCAN.", "The remaining notes are on the crystal's structure and ground state.", "Without spin–orbit coupling, a narrow gap in r²SCAN+rVV10 of a compound of Sb, Te, Hg or Tl can be too wide as well as too narrow.", "With spin–orbit coupling a gap in r²SCAN+rVV10 is usually too narrow, so it needn't be nearer the real one than the gap without."], "caution": "Some of these results are doubtful; see the notes after them.", "structure": {"cell": {"a": 6.104}, "sites": [["Ga", "4a", 0, 0, 0], ["Sb", "4c", 0.25, 0.25, 0.25]], "relaxed_in": "r²SCAN+rVV10", "starting_structure": "a calculated one from the Materials Project"}, "values": {"host_band_gap_eV": 0.98, "stable_charges": [0, -1], "transition_levels": [{"charges": "0/-1", "above_valence_band_eV": 0.02, "below_conduction_band_eV": 0.96, "kind": "shallow acceptor"}]}, "ground_state": {"method": "r²SCAN+rVV10", "program": "our DFT code", "energy_above_hull_meV_per_atom": 0, "magnetic_order": "none"}, "notes_on_the_results": {"notes": ["Charges from +1 to −1 were calculated, in a supercell of 54 atoms whose images lie 12.9 Å apart. There, at one mean-value k-point, away from Γ, VASP relaxed six defect structures with PBEsol, and then, with r²SCAN+rVV10, the best at each charge that the defect held. A relaxation stops, often at its first step in the second functional, once it is predicted to gain under 4 meV more in the first or 8 meV in the second, and that gain is counted. One that runs out of steps may have up to 50 meV left. The size correction (after Kumagai and Oba) uses a static permittivity of 16.2. Across a direct gap of only 0.52 eV that permittivity may be too large, and so the correction too small.", "VASP then relaxed the perfect cell and two of the defect's structures in DD-RSH-CAM, on the same lattice but without dispersion forces. The perfect cell's atoms hardly moved. The valence-band top is the perfect cell's highest level, moved by r²SCAN's step from its k-point to the true top, and the gap of 1.0 eV is DD-RSH-CAM's by our DFT code. These values leave out spin–orbit coupling, which narrows the ground state's gap by 0.22 eV. DD-RSH-CAM's share of exact exchange falls from 100% at short range to 7% at long range, which is the inverse of the crystal's electronic permittivity, and is half way between at 0.4 Å.", "With r²SCAN+rVV10, VASP also relaxed the states that are stable or nearly so in a larger supercell, of 128 atoms whose images lie 17.3 Å apart, and corrected them likewise. That changed their energies by −0.03 eV at −1. DD-RSH-CAM wasn't run in that cell, and its energies at those charges are given the same changes.", "As the Fermi level rises through the gap, the defect's charge goes from 0 to −1. (0/−1) is shallow: no deeper state of its hole was found, and a hydrogen-like model with a calculated band mass of 0.31 free-electron masses binds it by roughly 0.016 eV. No positive state was found to be stable in the gap.", "Counting from the valence-band top, the study from r²SCAN+rVV10's energies, in HSE06's gap of 0.9 eV, has (0/−1) shallow, about 0.016 eV from the valence-band top by a hydrogen-like model.", "At a charge of −1, it has 4 Sb at 2.70 Å, where Ga had 4 Sb at 2.64 Å.", "In DD-RSH-CAM some of the charge is in a band at a charge of 0, so that state is left out.", "The defect's own relaxation in DD-RSH-CAM gained 0.00 eV at −1.", "These further numbers aren't settled. A state at a charge of 0 isn't counted, since some of the charge is in a band. If it is counted, then by DD-RSH-CAM's own states, at 0 and −1, (0/−1) lies 0.12 eV above the valence-band top. The energy of so spread a hole depends on the cell. At its one k-point, the perfect crystal's highest filled level lies 0.14 eV below the valence-band top, and the hole gains up to 0.11 eV by exchange with itself."]}, "run_times": {"this_property": ["Our DFT code, r²SCAN DFPT permittivity and Born charges with their ground state (2 atoms, 9×9×9 k-mesh, 9×9×9 k-mesh for the density and further k-points of its own for the field's response): 9 s on 4 vCPUs (AMD EPYC 9R45).", "Our DFT code, RPA@r²SCAN dielectric matrix at one q-point with its ground state (2 atoms, 2×2×2 k-mesh, 510 empty bands, 150 eV screening cutoff): 3 s on 4 vCPUs (AMD EPYC).", "Our DFT code, DD-RSH-CAM single point (2 atoms, 7×7×7 k-mesh): 11 s on 16 vCPUs (AMD EPYC).", "Our DFT code, DD-RSH-CAM's screened stand-in single point with band energies (2 atoms, 7×7×7 k-mesh, bands at 3 k-points): 22 s on 16 vCPUs (AMD EPYC).", "Our DFT code, r²SCAN single point, 2 runs (2 atoms): 3 s (6×6×6 k-mesh) and 4 s (9×9×9 k-mesh) on 4 vCPUs (AMD EPYC).", "Our DFT code, r²SCAN single point with band energies, 3 runs (2 atoms, 7×7×7 k-mesh): from 3 s (bands at 9 k-points) to 5 s (bands at 83 k-points) on 4 vCPUs (AMD EPYC), summing to 12 s.", "Our DFT code, HSE06 single point with band energies (2 atoms, 7×7×7 k-mesh, bands at 3 k-points): 19 s on 16 vCPUs (AMD EPYC).", "Our DFT code, r²SCAN DFPT Γ-point phonons, permittivity and Born charges with their ground state (2 atoms, 9×9×9 k-mesh, 9×9×9 k-mesh for the density and further k-points of its own for the field's response): 13 s on 4 vCPUs (AMD EPYC).", "pydefect, finite-size charge corrections, 7 runs: 2 to 3 s each on 4 vCPUs, summing to 15 s.", "Its runs, timed or not, include those on the perfect crystal, and the semilocal search for the defect's structures."]}}